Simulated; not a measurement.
{"formula": "Ac5Nb2O12", "space_group": "C2/m", "property": "effective masses", "method": {"name": "r²SCAN without spin–orbit coupling or phonons, as the bare bands' conductivity masses, averaged over each edge's carriers at 300 K", "program": "The DFT code and BoltzTraP2 26.3.1"}, "notes": ["A carrier's mass is the harmonic mean over directions.", "The distance to the next band is the least at one k-point, among the states within 0.1 eV of the edge.", "Spin–orbit coupling on its heavy atoms can change the masses markedly.", "The moments are held in their order, which a real crystal may have lost at 300 K. Another order, even of nearly the same energy, can halve or double a heavy mass.", "Values are capped at 50 mₑ. A heavier mass is only rough, and the interpolation's noise can make it far too light.", "The remaining notes are on the crystal's structure and ground state.", "r²SCAN can choose the wrong magnetic order, or give one to a crystal that really has none."], "caution": "Some of these results are doubtful; see the notes after them.", "values": {"electron_mass_mₑ": 6.8, "electron_masses_by_direction_mₑ": {"along b": 2.3, "along a": "over 50", "normal to the ab plane": "over 50"}, "electron_density_of_states_mass_mₑ": 7.0, "effective_density_of_conduction_states_at_300_K_per_cm3": 4.6e+20, "distance_to_the_next_conduction_band_of_its_spin_eV": 0.28, "hole_mass_mₑ": 15, "hole_masses_by_direction_mₑ": {"along b": 5.2, "along c": "over 50", "normal to the bc plane": "over 50"}, "hole_density_of_states_mass_mₑ": 10, "effective_density_of_valence_states_at_300_K_per_cm3": 8.2e+20, "distance_to_the_next_valence_band_of_its_spin_eV": 2.23}, "structure": {"cell": {"a": 13.327, "b": 6.254, "c": 8.128, "beta": 107.38}, "sites": [["Ac", "2a", 0, 0, 0], ["Ac", "4i", 0.3087, 0, 0.6666], ["Ac", "4i", 0.3116, 0, 0.1431], ["Nb", "4h", 0, 0.231, 0.5], ["O", "4i", 0.0017, 0, 0.6795], ["O", "4i", 0.4985, 0, 0.6629], ["O", "8j", 0.1535, 0.259, 0.5748], ["O", "8j", 0.1565, 0.2497, 0.0807]], "relaxed_in": "r²SCAN", "starting_structure": "a calculated one from the Alexandria database"}, "ground_state": {"method": "r²SCAN", "program": "dft", "energy_above_hull_meV_per_atom": 8, "magnetic_order": "antiferromagnetic"}, "notes_on_the_results": {"notes": ["Electrons: 2.31 mₑ along b, 150 along a and 10000 normal to the ab plane, with a harmonic mean of 6.84. Their density-of-states mass, with all bands and valleys, is 7.00 mₑ. At the edge's own wavevector, the next band of its spin lies 0.28 eV higher. Among the states within 0.1 eV of the edge, that vertical distance is no smaller.", "Holes: 5.25 mₑ along b, 78 along c and 1900 normal to the bc plane, with a harmonic mean of 14.7. Their density-of-states mass, with all bands and valleys, is 10.2 mₑ. At the edge's own wavevector, the next band of its spin lies 2.37 eV lower. Among the states within 0.1 eV of the edge, that vertical distance falls to about 2.23 eV.", "The gap of these bands, 0.95 eV, is well under HSE06's, 1.78, so their edges may be other states than the real ones, or have other shapes.", "The magnetic cell is twice as large as the crystal's primitive cell. That folds the bands, so the next band can be the same one, brought from another wavevector.", "The remaining notes are on the crystal's structure and ground state.", "Where a spin is spread over several atoms, as here, the gap in r²SCAN was typically about half of HSE06's in our tests."], "on_the_method": {"known_error": "We have no test on magnets or on bands as narrow as its electrons' and holes', whose masses depend strongly on the functional, and whose real carriers often hop as small polarons."}}, "run_times": {"this_property": ["r²SCAN single point with band energies, 4 runs (38 atoms, 72 k-points, spin-polarised): from 4.0 min (bands at 36 k-points) to 17 min (bands at 139 k-points) on 16 vCPUs (Intel Xeon), summing to 44 min.", "BoltzTraP2, band interpolation and Boltzmann transport (38 atoms, 8 bands, 135 irreducible k-points): 3 s on 4 vCPUs (Intel Xeon).", "Together these used 12 vCPU-hours."]}}